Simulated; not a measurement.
{"formula": "BaTeO3", "space_group": "Pnma", "property": "refractive index and optical absorption", "method": {"name": "r²SCAN by independent particles, moved to HSE06's gap, without excitons, local fields, phonons or spin–orbit coupling", "program": "dft", "known_error": "In our tests on 54 crystals with direct gaps over 1.2 eV, it missed the refractive index measured below the gap by 3% on average, while Abbe numbers were about a quarter too high, and absorption near the edge was often only half the measured."}, "notes": ["If p, d or f levels of Te form a band edge, spin–orbit coupling mixes them, which can brighten a weak or forbidden transition, though not one that parity forbids.", "The remaining notes are on the crystal's structure and ground state.", "The gap in r²SCAN is typically 20 to 30% too narrow, by our tests."], "structure": {"cell": {"a": 14.916, "b": 6.149, "c": 12.374}, "sites": [["Ba", "4c", 0.0062, 0.25, 0.1382], ["Ba", "4c", 0.1937, 0.25, 0.8567], ["Ba", "4c", 0.485, 0.25, 0.8722], ["Te", "4c", 0.1612, 0.25, 0.3865], ["Te", "4c", 0.3147, 0.25, 0.1508], ["Te", "4c", 0.361, 0.25, 0.5958], ["O", "4c", 0.0417, 0.25, 0.4248], ["O", "4c", 0.3433, 0.25, 0.0043], ["O", "4c", 0.4761, 0.25, 0.6543], ["O", "8d", 0.1171, 0.52, -0.0007], ["O", "8d", 0.1168, 0.5238, 0.7112], ["O", "8d", 0.1566, 0.0185, 0.2884]], "relaxed_in": "r²SCAN", "starting_structure": "a measured one from the Crystallography Open Database"}, "values": {"refractive_index_at_long_wavelengths": 1.91, "electronic_permittivity": 3.64, "refractive_index_at_589_nm": 1.95, "refractive_index_at_589_nm_by_polarisation": {"along a": 1.89, "along b": 1.98, "along c": 1.97}, "birefringence_at_long_wavelengths": 0.083, "birefringence_at_589_nm": 0.093, "abbe_number": 29, "onset_of_direct_absorption_at_1_per_μm_eV": 4.62, "onset_above_band_gap_eV": 0.21, "onset_of_direct_absorption_at_10_per_μm_eV": 4.93, "direct_absorption_at_589_nm_per_μm": 0, "efficiency_of_an_ideal_solar_cell_0.5_μm_thick_by_direct_absorption_percent": 0.0}, "ground_state": {"method": "r²SCAN", "program": "dft", "energy_above_hull_meV_per_atom": 0, "magnetic_order": "none"}, "notes_on_the_results": {"notes": ["Every transition is moved up by 0.84 eV, which makes the least direct gap 4.41 eV, as in HSE06. That is also its band gap.", "The transition across r²SCAN's least direct gap, at Γ, is forbidden or nearly so: its Kane energy 2|p|²/m is under 0.01 eV. The first transition at that point whose mean Kane energy is 1 eV or more lies 0.85 eV higher.", "The polarisations' onsets lie close together: their spread, from where one reaches 1 per μm to where all do, is 0.08 eV.", "Up to 11 eV, the mean ε₂, smoothed by 0.1 eV, has peaks of 3.4 at 5.9 eV, 3.3 at 6.8 eV and 4.5 at 8.5 eV.", "The onsets share the error of HSE06's gap. In our tests on crystals other than halides to which it gave 4 to 6 eV, HSE06 missed 14 measured band gaps by 0.4 eV on average, nearly always too narrow, and 28 edges of absorption by as much, either way."]}, "run_times": {"this_property": ["HSE06 single point with band energies (60 atoms, 4 k-points, bands at 6 k-points): 59 s on 32 vCPUs (AMD EPYC).", "r²SCAN single point with independent-particle optics (60 atoms, 16 k-points, 8-point k-mesh for the optics, 544 bands, k·p interpolation between the k-points): 1.8 min on 16 vCPUs (AMD EPYC).", "r²SCAN single point with independent-particle optics (60 atoms, 16 k-points, 1 k-point for the optics, 177 empty bands): 59 s on 16 vCPUs (AMD EPYC).", "Together these used 77 vCPU-minutes."]}}